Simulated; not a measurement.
{"formula": "Ta2VB4", "space_group": "Immm", "property": "magnetic moments under pressure", "method": {"name": "r²SCAN, from cells of slightly less and more volume with the shape and atoms relaxed, at 0 K", "program": "dft", "known_error": "In our tests of r²SCAN on three strongly magnetic metals, the net moment's fall with pressure was within 12% of the measured one in two of them, but three times too small in YFe₂, and in 29 crystals whose d ln m/d ln V was 1 or more, another meta-GGA found no magnetic order in half, and typically differed by a factor of two in the rest."}, "notes": ["The values leave out spin–orbit coupling."], "caution": "The crystal's structure or ground state is in some doubt; see the notes after the results.", "structure": {"cell": {"a": 3.081, "b": 3.226, "c": 13.823}, "sites": [["Ta", "4i", 0, 0, 0.1836], ["V", "2b", 0, 0.5, 0.5], ["B", "4i", 0, 0, 0.3708], ["B", "4j", 0.5, 0, 0.4383]], "relaxed_in": "r²SCAN", "starting_structure": "a calculated one from the Open Quantum Materials Database"}, "values": {"log_moment_slope_with_log_volume": null, "hydrostatic_bulk_modulus_GPa": 293}, "ground_state": {"method": "r²SCAN", "program": "dft", "energy_above_hull_meV_per_atom": 50, "magnetic_order": "ferromagnetic", "kind_of_order_is_decided_in_this_method": false}, "notes_on_the_results": {"notes": ["With 2% less and more volume (steps of 0.02 in ln V), and the shape and atoms relaxed, in the same magnetic order, the pressure changes by +6.10 and −5.63 GPa, which is a bulk modulus of 293 GPa. Each 1% of volume changes a by 0.31%, b by 0.38% and c by 0.32%.", "The moments are too weak for a slope, at 0.014 μB per atom. From the squeezed cell to the stretched one, the integral of the spin density's size is 0.007, 0.014 and 0.019 μB per atom.", "The remaining notes are on the crystal's structure and ground state.", "The magnetic order is undecided, since the lowest states are too close to rank with confidence. DFT often gives a metal weak moments that the real one lacks, so this one's may not be real."]}, "run_times": {"this_property": ["r²SCAN relaxation in a fixed cell, 6 runs (7 atoms, 1,280 k-points, spin-polarised): from 13 s (1 step) to 46 s (4 steps) on 16 vCPUs, summing to 2.7 min."]}}